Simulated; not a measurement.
{"fragment": "cyclo[CH2CH2CHCHCH]", "formula": "C5H7", "face": "θ-CuAl₂(001)", "about": "Part of a network of reactions for the thermal atomic layer deposition of CuAl2 on itself. The slab was cut from the crystal at rev-vdW-DF2's lattice (a = 6.044, c = 4.870 Å), and is 7.1 Å thick, with its lowest 55% of atoms held and Al outermost. In rev-vdW-DF2 it had the lowest surface energy of 29 endings of 9 low-index faces that aren't polar, each in its smallest cell, at chemical potentials midway between those of the film's equilibria with its two neighbouring solids. In rev-vdW-DF2's tests of this slab with Cl, CO and an adatom, a finer k-mesh than the energies' moved an energy of adsorption by up to 0.07 eV (5.8%), a wider cell (where the site was the same) by 0.02 eV (1.8%), and more held layers by 0.10 eV (8.0%), where the percentages are of those energies' mean size. The film is taken to be this form of the crystal, though it may grow in another, or be amorphous.", "method": "Plane-wave PAW DFT. rev-vdW-DF2 made the structures and vibrations, from starts that learned potentials proposed, and r²SCAN+rVV10, optB88-vdW and RPBE are single points on those structures. optB88-vdW is close kin to rev-vdW-DF2, so their agreement shows little, and RPBE has no dispersion, so it binds large fragments too weakly. A star marks what is adsorbed. Each fragment is alone in its cell on a clean face, where a film that grows is crowded and rough. Energies are electronic, with no zero-point energy unless they say so. The slab is Al64Cu24, with its lowest 48 atoms held, in a cell of 1.46 nm² by 25 Å, with a dipole correction. Its k-mesh is 3×3 for structures and 3×3 for energies, which are extrapolated from a Gaussian smearing of 0.2 eV. Each energy had a search for lower electronic states. rev-vdW-DF2's also tested for a magnet, and the other methods have spin only where it found one. Free molecules and solids were relaxed in rev-vdW-DF2 too, in cells and meshes of their own, and each method has one cutoff for them and the slab. Atoms count as bonded within 1.22 times the sum of their covalent radii plus 0.1 Å, and hollows of different stacking aren't told apart. Wavenumbers are with the slab held still, so by the reduced mass the stretch of a bond to one of its atoms is too low, by up to about half where that atom is much the lighter.", "search": "The learned potential PET-MAD relaxed 112 starts, which were made by docking it at random sites. It then tried 96 changes to the lowest. Another learned potential relaxed 144 more starts. DFT relaxed 3 of the proposed structures.", "known_errors": ["Against 9 binding energies of H, O and small molecules on Ru, Rh and Ir, derived from measurements, the mean absolute error was 0.33 eV (29% of the mean size) in rev-vdW-DF2, 0.49 (43%) in r²SCAN+rVV10, 0.33 (29%) in optB88-vdW and 0.29 (25%) in RPBE. In rev-vdW-DF2, all of them were too strong. RPBE's error is mostly that of NH₃ and two alkanes, which it binds too weakly or not at all. In rev-vdW-DF2, 7 differences between them of over 0.2 eV (0.61 on average) were 25% off, and 100% had the right sign. So rev-vdW-DF2 missed our pass mark (0.2 eV and 25%, with differences under 50% off and 85% right in sign). Trends between faces are barely tested. No measured case had a halogen, a precursor or a large ligand, or was on Mo or a compound.", "A random 75 early fragments were searched again, about three times as hard and from another seed. In rev-vdW-DF2 that found a state over 0.1 eV lower (3% of a mean formation energy) in 6 of them, by at most 0.8 eV. The larger ones among them had had about 50 to 65 starts on PET-MAD, where later ones have 112."], "formation_energy_eV": {"reaction": "5 CH4(g) → cyclo[CH2CH2CHCHCH]* + 6.5 H2(g)", "rev-vdW-DF2": 4.03, "r²SCAN+rVV10": 4.56, "optB88-vdW": 3.92, "RPBE": 5.47, "range": "1.55 eV, 34% of their mean size (0.64 eV without RPBE)", "signs": "agree"}, "in_rev-vdW-DF2": {"bonded": "C to 1 Al (×3)", "bonds_to_the_slab_Å": {"C1–Al(s)": [2.03], "C3–Al(s)": [2.02], "C11–Al(s)": [2.01]}, "own_bonds_Å": {"C1–C3": 1.55, "C3–C5": 1.56, "C5–C8": 1.54, "C1–C11": 1.54, "C8–C11": 1.54}, "bader_charge_e": -1.96, "bader_charges_e": {"C1": -0.63, "C3": -0.6, "C5": 0.03, "C8": 0.04, "C11": -0.62}, "work_function_eV": {"clean": 4.06, "with_it": 4.07}, "largest_move_of_a_slab_atom_Å": 0.58, "poses_and_their_eV_above_it_on_the_structures_mesh": [["C to 1 Al (×3)", 0.0], ["C to 1 Al (×3)", 0.05]], "structure_Å": "C1 0.00 0.00 1.91; H2 0.74 -0.17 2.72; C3 -1.26 -0.88 2.12; H4 -0.99 -1.85 2.56; C5 -2.20 -0.06 3.05; H6 -2.34 -0.56 4.03; H7 -3.22 0.05 2.63; C8 -1.54 1.32 3.22; H9 -2.27 2.14 3.27; H10 -0.95 1.34 4.16; C11 -0.57 1.43 2.03; H12 0.23 2.18 2.21; Al(s) 0.97 -0.47 0.19; Al(s) -2.11 -1.32 0.35; Al(s) -1.41 1.98 0.29"}, "run_times": ["a search for a fragment's poses with the learned potential PET-MAD (100 atoms): 524 s on 16 vCPUs (AMD EPYC).", "relaxations with a learned potential, and not DFT (100 atoms): 18 s on one shared H100.", "rev-vdW-DF2 relaxation of a slab, 4 runs (88 to 100 atoms): 45 to 262 s each on 16 vCPUs (AMD EPYC, Intel Xeon).", "rev-vdW-DF2 single point on a slab, with a search for lower electronic states, 3 runs (88 to 100 atoms): 29 to 243 s each on 16 vCPUs (AMD EPYC).", "r²SCAN+rVV10 single point on a slab, with a search for lower electronic states, 2 runs (88 to 100 atoms): 112 to 231 s each on 16 vCPUs (AMD EPYC, Intel Xeon).", "optB88-vdW single point on a slab, with a search for lower electronic states, 2 runs (88 to 100 atoms): 32 to 43 s each on 16 vCPUs (AMD EPYC).", "RPBE single point on a slab, with a search for lower electronic states, 2 runs (88 to 100 atoms): 34 to 38 s each on 16 vCPUs (AMD EPYC).", "rev-vdW-DF2 force constants of an adsorbate by finite differences in the DFT code, 2 runs (100 atoms): 718 to 1,107 s each on 16 vCPUs (AMD EPYC)."]}